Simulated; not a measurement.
{"material": "amorphous SiO₂/largely crystalline HfO₂ with an oxide layer of 75% Sr and 25% Ca", "family": "dipole layers between amorphous silica and largely crystalline hafnia", "design": {"dopant": "Sr", "codopant": "Ca", "share": 25}, "added_cations_1e14_per_cm2": {"Ca": 1.81, "Sr": 5.44}, "method": "Learned potentials made this structure. NEP89 quenched the two films, and PET-MAD relaxed them, and then, with every mass set to 25 u, melted the middle of the stack at 5000 K, held it at 3200 K for 4.5 ps, cooled it to 1400 K in 9 ps and then to 100 K, and relaxed it. r²SCAN at 500 eV (PAW, Γ point, dipole correction) then relaxed it for up to 12 steps, towards 0.12 eV/Å. Atoms tagged 0 stayed where the potentials put them, and those tagged 2 moved as one body. The undoped stacks' and crystalline oxides' values were calculated beforehand in the DFT code, with the same PAW files. A threshold shift is the vacuum step of a blank, which is the same stack with a layer of HfO₂, less this stack's.", "check_against_measurements": "This method missed its check: for six elements, differences between mean shifts were 0.32 V off, where 0.25 was allowed and predicting no change gives 0.44. That supports a large change's direction, and not its size. The other quantities are unchecked. No measured shift was compared for Ca. Measured with Sr alone, in other stacks: the most negative of five caps of unknown dose (Kirsch et al., Applied Physics Letters, 2008), whose shifts were 0.25 to 0.6 V in size (Sivasubramani et al., VLSI Symposium 2007).", "limits": "There is no silicon channel, gate metal or fixed charge, and the layer was put at the interface by hand. The potentials have no explicit long-range electrostatics. PET-MAD's energies favour large dipoles more than r²SCAN's do, so it probably exaggerates differences between layers. The slab's free faces can set its gap. The melt's height is fixed by an assumed volume for each oxide, which the added thickness mostly repeats.", "note": "This is one small glass. Its step scatters from glass to glass by 0.6 to 1.2 V, depending on the layer, so only the mean of many is a prediction. A state's shares are as the DFT code divides it among the atoms, and another division would give other shares.", "zero_of_the_shifts": "The blank only adds HfO₂ to HfO₂, which should shift nothing, yet its vacuum step lies 0.26 ± 0.05 V from that of the stack with no layer, for an unknown cause. So the zero of these shifts is unsure by about that much, and those from the blank were mostly more negative than the measured ones.", "threshold_shift_of_all_cells_V": {"mean": -1.085, "standard_error": 0.088, "cells": 127, "mean_from_the_stack_with_no_layer": -0.816}, "r2SCAN": {"vacuum_step_hafnia_less_silica_eV": -1.565, "slab_gap_eV": 3.889, "highest_filled_state_shares": {"Si": 0.02, "O": 0.96, "Hf": 0.01, "Sr": 0.01, "Ca": 0.0}, "lowest_empty_state_shares": {"Si": 0.0, "O": 0.39, "Hf": 0.61, "Sr": 0.0, "Ca": 0.0}, "threshold_shift_V": -0.837, "largest_force_left_eV_per_angstrom": 0.31, "dopants": {"Ca": {"effective_coordination_number": 5.04, "oxygen_bond_angstrom": 2.351, "share_of_its_oxygens_on_Si": 0.22, "share_of_its_oxygens_on_Hf": 0.89}, "Sr": {"effective_coordination_number": 5.39, "oxygen_bond_angstrom": 2.558, "share_of_its_oxygens_on_Si": 0.61, "share_of_its_oxygens_on_Hf": 0.48}}, "Si_O_Si_bridges": 42, "oxygens_on_one_Si": 12, "O_O_bonds": 0}, "structure_from_the_learned_potentials": {"cell_angstrom": [10.5, 10.5, 29.0], "elements": "Si O O O O O Si Si Si O O Si O O O O Si O Si O O Si Si O O O Si O O Si O O Si Si O Si O Si O O Si Si Si O O O O O Si O O O O O O O O O Si O O O Si O Si O Si O O O Si O Hf Hf Hf O O O O O O O O O O O O Hf Hf Hf O O Hf Hf Hf O Hf Hf O Hf Hf O O O O O Hf O O O Hf Hf O Hf O O O Hf O Hf O O O O O O O O Hf O O O O O O Hf Hf Hf O Hf O O O O Sr Sr Sr O O Ca O O Sr O Sr O Ca O O Sr", "tags": "1110001011101001010110000001010001111000110010010101001010110110100101012222112221122111111211222121212111221111211122122111122222122121222111221111111111111111", "positions_angstrom": [[0.032, 7.335, 12.031], [9.366, 5.13, 9.872], [5.608, 9.443, 10.383], [1.648, 9.165, 5.74], [3.771, 7.743, 5.362], [7.476, 1.032, 6.003], [0.919, 2.85, 12.803], [8.667, 5.42, 8.416], [8.499, 6.525, 14.196], [1.927, 3.811, 13.552], [6.814, 3.962, 10.708], [5.131, 8.196, 6.149], [10.004, 8.479, 11.046], [7.151, 5.95, 8.296], [3.136, 3.356, 7.305], [0.884, 6.178, 11.243], [9.757, 3.975, 6.394], [9.296, 6.598, 12.735], [4.71, 3.02, 7.277], [4.745, 2.681, 11.497], [1.575, 4.375, 9.467], [0.182, 9.459, 6.356], [2.316, 7.725, 6.058], [6.136, 0.165, 8.025], [9.752, 8.157, 6.019], [8.655, 4.036, 7.582], [6.038, 0.501, 6.466], [3.449, 10.081, 11.586], [9.465, 2.635, 5.589], [0.363, 4.827, 10.483], [4.958, 1.707, 6.339], [1.26, 6.576, 5.639], [10.224, 6.617, 6.204], [4.328, 8.76, 11.132], [1.764, 1.662, 12.016], [5.832, 2.786, 10.278], [4.76, 7.844, 12.371], [5.891, 5.716, 7.307], [1.317, 1.88, 8.607], [0.708, 3.971, 7.111], [6.611, 10.4, 9.55], [5.014, 2.686, 13.138], [0.189, 0.71, 8.766], [9.818, 6.382, 7.775], [5.935, 5.381, 17.961], [0.458, 9.828, 7.932], [9.933, 0.17, 5.64], [6.697, 1.367, 10.282], [9.016, 1.282, 6.356], [0.107, 3.626, 11.551], [6.062, 6.858, 6.133], [10.256, 0.444, 10.293], [9.345, 1.273, 7.977], [4.539, 5.926, 8.199], [3.604, 7.78, 10.013], [2.402, 7.455, 7.668], [2.251, 8.33, 15.451], [9.585, 5.311, 5.466], [2.833, 0.646, 12.653], [6.45, 2.12, 13.64], [4.741, 8.423, 7.72], [2.098, 10.289, 13.792], [1.282, 9.031, 14.345], [5.104, 2.772, 8.822], [9.139, 9.857, 10.89], [5.697, 9.625, 5.643], [1.774, 3.389, 8.176], [1.109, 7.89, 13.145], [5.662, 4.224, 6.708], [8.74, 5.319, 17.077], [3.788, 7.325, 8.475], [8.063, 9.678, 9.648], [4.401, 4.382, 23.198], [7.901, 9.634, 23.216], [6.151, 1.717, 22.101], [7.901, 0.602, 21.824], [2.757, 7.059, 20.032], [10.19, 9.648, 19.7], [6.152, 8.34, 23.585], [4.402, 3.129, 21.613], [7.904, 8.384, 21.631], [0.796, 5.635, 18.822], [0.317, 7.868, 17.491], [6.149, 5.529, 23.631], [6.148, 0.283, 23.637], [4.277, 7.975, 18.083], [4.7, 10.064, 15.876], [0.168, 5.944, 16.86], [3.162, 9.536, 16.849], [4.421, 6.144, 19.048], [8.474, 4.52, 19.54], [4.401, 0.601, 21.816], [1.352, 3.827, 19.532], [0.797, 0.657, 18.616], [4.4, 9.636, 23.213], [0.9, 0.603, 21.817], [0.901, 4.383, 23.204], [8.069, 2.672, 19.301], [4.403, 8.381, 21.63], [4.638, 9.204, 19.644], [7.899, 4.382, 23.202], [3.337, 4.346, 19.197], [2.651, 0.286, 23.634], [6.177, 2.088, 19.898], [1.957, 0.614, 16.9], [1.688, 5.187, 15.977], [2.652, 6.972, 22.11], [9.647, 3.09, 23.577], [9.739, 1.777, 19.936], [7.776, 10.197, 15.736], [4.322, 2.387, 19.117], [0.909, 7.879, 19.425], [9.654, 8.342, 23.587], [7.756, 6.049, 18.589], [0.832, 2.792, 18.005], [4.308, 0.344, 18.618], [7.901, 5.857, 21.818], [9.65, 1.72, 22.105], [6.504, 9.791, 19.513], [9.652, 6.973, 22.112], [2.653, 5.53, 23.631], [9.818, 0.056, 17.395], [8.033, 8.067, 17.933], [9.387, 7.188, 19.983], [2.143, 9.471, 18.952], [2.652, 3.09, 23.569], [0.896, 3.13, 21.619], [9.652, 0.285, 23.638], [2.651, 1.719, 22.1], [7.9, 3.13, 21.616], [4.674, 2.655, 17.244], [9.651, 5.53, 23.631], [0.902, 5.855, 21.817], [3.911, 1.508, 13.56], [0.901, 8.38, 21.63], [8.35, 8.994, 19.693], [0.901, 9.637, 23.212], [6.152, 6.972, 22.11], [6.15, 3.088, 23.57], [9.157, 8.93, 16.327], [2.443, 1.91, 19.924], [5.993, 7.028, 19.988], [4.402, 5.855, 21.813], [2.651, 8.342, 23.584], [6.347, 9.762, 13.803], [2.747, 5.952, 13.917], [6.552, 3.989, 15.891], [10.385, 9.595, 14.871], [9.599, 7.014, 15.327], [9.314, 1.429, 15.649], [7.898, 5.031, 14.184], [8.414, 10.394, 12.19], [2.542, 2.817, 15.815], [7.296, 7.579, 14.131], [6.308, 5.825, 12.314], [10.259, 2.269, 13.768], [6.193, 0.59, 17.163], [4.788, 4.17, 13.794], [7.808, 2.33, 17.368], [8.375, 2.384, 12.09]]}, "structure_after_r2SCAN": {"cell_angstrom": [10.5, 10.5, 29.0], "elements": "Si O O O O O Si Si Si O O Si O O O O Si O Si O O Si Si O O O Si O O Si O O Si Si O Si O Si O O Si Si Si O O O O O Si O O O O O O O O O Si O O O Si O Si O Si O O O Si O Hf Hf Hf O O O O O O O O O O O O Hf Hf Hf O O Hf Hf Hf O Hf Hf O Hf Hf O O O O O Hf O O O Hf Hf O Hf O O O Hf O Hf O O O O O O O O Hf O O O O O O Hf Hf Hf O Hf O O O O Sr Sr Sr O O Ca O O Sr O Sr O Ca O O Sr", "tags": "1110001011101001010110000001010001111000110010010101001010110110100101012222112221122111111211222121212111221111211122122111122222122121222111221111111111111111", "positions_angstrom": [[0.068, 7.3, 11.858], [9.365, 5.072, 9.859], [5.653, 9.389, 10.338], [1.648, 9.165, 5.74], [3.771, 7.743, 5.362], [7.476, 1.032, 6.003], [0.93, 2.696, 12.74], [8.667, 5.42, 8.416], [8.789, 6.192, 14.03], [1.9, 3.66, 13.53], [6.853, 3.853, 10.664], [5.131, 8.196, 6.149], [10.099, 8.412, 10.806], [7.151, 5.95, 8.296], [3.136, 3.356, 7.305], [0.894, 6.066, 11.196], [9.757, 3.975, 6.394], [9.213, 6.691, 12.499], [4.71, 3.02, 7.277], [4.753, 2.534, 11.417], [1.594, 4.343, 9.47], [0.182, 9.459, 6.356], [2.316, 7.725, 6.058], [6.136, 0.165, 8.025], [9.752, 8.157, 6.019], [8.655, 4.036, 7.582], [6.038, 0.501, 6.466], [3.519, 9.942, 11.628], [9.465, 2.635, 5.589], [0.353, 4.73, 10.464], [4.958, 1.707, 6.339], [1.26, 6.576, 5.639], [10.224, 6.617, 6.204], [4.424, 8.671, 11.121], [1.806, 1.538, 11.932], [5.866, 2.685, 10.238], [4.989, 7.755, 12.307], [5.891, 5.716, 7.307], [1.317, 1.88, 8.607], [0.708, 3.971, 7.111], [6.653, 10.338, 9.509], [5.03, 2.538, 13.043], [0.189, 0.71, 8.766], [9.818, 6.382, 7.775], [5.942, 5.025, 17.416], [0.458, 9.828, 7.932], [9.933, 0.17, 5.64], [6.759, 1.294, 10.245], [9.016, 1.282, 6.356], [0.11, 3.504, 11.504], [6.062, 6.858, 6.133], [10.23, 0.444, 10.283], [9.345, 1.273, 7.977], [4.539, 5.926, 8.199], [3.633, 7.726, 10.028], [2.402, 7.455, 7.668], [2.35, 8.059, 15.206], [9.585, 5.311, 5.466], [2.846, 0.526, 12.628], [6.453, 1.919, 13.511], [4.741, 8.423, 7.72], [2.062, 10.216, 13.77], [1.343, 8.841, 14.205], [5.104, 2.772, 8.822], [9.175, 9.754, 10.778], [5.697, 9.625, 5.643], [1.774, 3.389, 8.176], [1.189, 7.842, 12.906], [5.662, 4.224, 6.708], [8.821, 4.956, 16.741], [3.788, 7.325, 8.475], [8.097, 9.602, 9.537], [4.484, 3.814, 22.904], [7.984, 9.066, 22.923], [6.234, 1.149, 21.808], [7.984, 0.034, 21.53], [2.873, 6.582, 19.713], [10.3, 9.15, 19.585], [6.236, 7.772, 23.292], [4.485, 2.561, 21.32], [7.988, 7.815, 21.337], [0.837, 5.134, 18.662], [0.307, 7.349, 17.257], [6.232, 4.961, 23.337], [6.231, -0.285, 23.344], [4.31, 7.543, 17.704], [4.805, 9.755, 15.615], [0.337, 5.447, 16.67], [3.288, 9.218, 16.635], [4.405, 5.64, 18.544], [8.277, 4.087, 19.208], [4.484, 0.033, 21.522], [1.42, 3.303, 19.267], [0.802, 0.132, 18.408], [4.484, 9.068, 22.92], [0.984, 0.035, 21.523], [0.984, 3.815, 22.91], [8.132, 2.21, 19.038], [4.486, 7.813, 21.336], [4.687, 8.621, 19.376], [7.983, 3.813, 22.908], [3.406, 3.813, 18.894], [2.734, -0.282, 23.34], [6.271, 1.526, 19.596], [1.953, 0.205, 16.679], [2.114, 4.895, 16.084], [2.736, 6.404, 21.817], [9.731, 2.522, 23.283], [9.837, 1.33, 19.662], [7.872, 9.903, 15.543], [4.395, 1.854, 18.882], [0.977, 7.384, 19.164], [9.737, 7.774, 23.293], [7.713, 5.635, 18.196], [0.829, 2.375, 17.704], [4.373, -0.192, 18.36], [7.985, 5.289, 21.524], [9.733, 1.152, 21.812], [6.538, 9.212, 19.349], [9.736, 6.405, 21.818], [2.736, 4.962, 23.338], [9.757, -0.51, 17.319], [8.015, 7.642, 17.663], [9.427, 6.699, 19.677], [2.167, 8.982, 18.66], [2.735, 2.522, 23.275], [0.98, 2.562, 21.326], [9.735, -0.283, 23.344], [2.734, 1.151, 21.806], [7.984, 2.562, 21.323], [4.809, 2.173, 17.043], [9.734, 4.962, 23.338], [0.986, 5.286, 21.524], [3.902, 1.416, 13.521], [0.984, 7.812, 21.336], [8.459, 8.526, 19.412], [0.984, 9.068, 22.919], [6.235, 6.404, 21.816], [6.233, 2.52, 23.277], [9.066, 8.399, 15.999], [2.494, 1.382, 19.631], [5.947, 6.412, 19.63], [4.486, 5.287, 21.519], [2.734, 7.774, 23.29], [6.471, 9.547, 13.672], [2.782, 5.774, 13.94], [6.76, 3.559, 15.585], [10.409, 9.25, 14.761], [10.136, 6.385, 14.923], [9.56, 0.949, 15.577], [8.016, 4.805, 13.8], [8.434, 10.188, 12.106], [2.67, 2.467, 15.703], [7.808, 7.372, 14.599], [6.357, 5.627, 12.172], [10.278, 2.055, 13.671], [6.318, 0.174, 16.989], [4.872, 4.034, 13.669], [7.925, 1.909, 17.114], [8.413, 2.238, 12.052]]}, "run_times": ["melt and quench of 2 cells with the learned potential PET-MAD, 64 runs (160 atoms): 2,532 to 5,174 s each on 4 vCPUs (AMD EPYC, Intel Xeon).", "r²SCAN relaxation, 127 runs (160 atoms): 103 to 1,049 s each on 16 vCPUs (AMD EPYC, Intel Xeon).", "HSE06 single point, 4 runs (160 atoms): 415 to 643 s each on 16 vCPUs (AMD EPYC)."]}